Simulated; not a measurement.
{"formula": "BaLaTi2O6", "space_group": "P4/mmm", "property": "magnetic ordering temperature, exchange couplings and magnons", "method": {"name": "r²SCAN linear response, with a classical Monte Carlo", "program": "The DFT code and UppASD 6.0.2"}, "notes": ["These values belong to the calculated collinear order, which may well not be the real one, and another order would have others.", "The spins are turned slightly, with all the electrons free to relax, and the energy is mapped on E = −Σ J e·e over pairs of unit vectors, so a positive J favours parallel spins.", "The response leaves out the U with which the crystal was relaxed.", "The model leaves out anisotropy, which can hold a collinear order against a small gain.", "The Curie–Weiss temperature is much rougher than an ordering temperature, and can have the wrong sign where couplings compete.", "A coupling's neighbours are the number of such pairs that an atom of its first site has, on average.", "The remaining notes are on the crystal's structure and ground state.", "r²SCAN+U can choose the wrong magnetic order, or give one to a crystal that really has none.", "A U can give moments to a compound with one d electron that really has none, as it does the metal SrVO₃, and VO₂, whose ions really pair."], "caution": "Some of these results are doubtful; see the notes after them.", "structure": {"cell": {"a": 3.979, "c": 7.919}, "sites": [["Ba", "1a", 0, 0, 0], ["La", "1b", 0, 0, 0.5], ["Ti", "2h", 0.5, 0.5, 0.2529], ["O", "1c", 0.5, 0.5, 0], ["O", "1d", 0.5, 0.5, 0.5], ["O", "4i", 0, 0.5, 0.2676]], "relaxed_in": "r²SCAN+U (U = 1.4 eV on Ti)", "starting_structure": "a calculated one, made by putting other elements into a structure from the Materials Project or the Crystallography Open Database and relaxing it with the learned potential PET-OMat"}, "values": {"curie_temperature_K": null, "mean_field_temperature_K": null, "curie_weiss_temperature_K": 46, "model_keeps_the_order": false, "magnon_bandwidth_meV": null, "mean_spins_with_what_they_induce_μB": {"Ti": 0.21}, "chief_couplings": [{"pair": "Ti–Ti", "distance_Å": 3.91, "neighbours": 1, "J_meV": 2.93}, {"pair": "Ti–Ti", "distance_Å": 3.98, "neighbours": 4, "J_meV": 3.38}, {"pair": "Ti–Ti", "distance_Å": 4.01, "neighbours": 1, "J_meV": 4.67}, {"pair": "Ti–Ti", "distance_Å": 5.63, "neighbours": 4, "J_meV": -0.48}, {"pair": "Ti–Ti", "distance_Å": 7.92, "neighbours": 2, "J_meV": -0.62}, {"pair": "Ti–Ti", "distance_Å": 7.96, "neighbours": 4, "J_meV": -0.95}, {"pair": "Ti–Ti", "distance_Å": 8.9, "neighbours": 8, "J_meV": -0.28}, {"pair": "Ti–Ti", "distance_Å": 8.9, "neighbours": 4, "J_meV": -0.07}]}, "ground_state": {"method": "r²SCAN+U", "program": "dft", "energy_above_hull_meV_per_atom": 3, "magnetic_order": "ferromagnetic"}, "notes_on_the_results": {"notes": ["An oxide or a halide without a gap is often a false metal, whose couplings can be far from the real crystal's.", "In this calculation it is a metal.", "All of one atom's couplings add up to: Ti +12.0 meV. The model fades them out between 12 and 24 Å, and each sum is of the faded ones, though the chief couplings are given whole.", "Cooled in UppASD, the model ends in a spiral with a period of about 17 Å, 0.90 meV per spin below this order. That gain is 13.0% of the cooled state's energy. In that state the Ti–Ti pairs at 3.91 Å that are parallel in this order have a mean cosine of −0.84, and the Ti–Ti pairs at 9.72 Å that are parallel in this order have a mean cosine of −0.90.", "In a classical Monte Carlo (UppASD) the cooled state orders at 25 K, against 53 K in mean field. Since that state isn't the collinear order that was calculated, neither of its temperatures is given as a value. Couplings from small turns may not hold so far from the calculated order, so they suggest only that turning some spins would lower it. Moments this small change their size as they turn, which the model leaves out, so the temperatures may be wrong by a factor of two or more.", "The response is on a k-mesh of 1,183 points, with a smearing of 0.1 eV.", "A metal's distant couplings converge slowly. In our test on 142 metals of up to 16 atoms, by the force theorem, a k-mesh 1.5 times as fine, with the couplings faded out by 36 Å, changed the mean-field temperature by a median 1%. It changed those stiffnesses and magnon speeds that we would give as values by a median 3%, and one in ten by over 14%, and it reversed the order's stability against small turns in 9 of the metals.", "The remaining notes are on the crystal's structure and ground state.", "The Ti ions lie on a symmetry axis and, by a rough count from the net moment, may have their d level partly filled, and no run started from a Jahn–Teller distortion that alternates from ion to ion. So r²SCAN+U could have missed a gap that needs such a distortion, or an order of the orbitals or charges.", "The crystal comes out as a metal with its U, which suits insulators: a U favours moments, and an order of charges or orbitals that would open a gap can be missed."]}, "run_times": {"this_property": ["r²SCAN single point (10 atoms, 128 k-points, spin-polarised, light settings): 18 s on 4 vCPUs (AMD EPYC).", "r²SCAN single point with exchange couplings (10 atoms, 1,183 k-points, spin-polarised): 5.4 min on 8 vCPUs (Intel Xeon).", "UppASD, classical Heisenberg Monte Carlo temperature scan with the model's ground state (2 spins and 924 couplings per cell, supercells of some thousands of spins): 24 min on 2 vCPUs (AMD EPYC).", "Together these used 91 vCPU-minutes."]}}